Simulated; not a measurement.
{"formula": "TmPO4", "space_group": "I4_1/amd", "property": "the optical frequencies, with the atoms that move in each", "method": {"name": "lattice dynamics at Γ, starting from the crystal as relaxed in revTPSS", "program": "VASP 6.6.1", "run_in": "revTPSS", "as_run": ["VASP calculated the vibrations at Γ from displacements in revTPSS, for the relaxed crystal."], "in_general": "The harmonic frequencies at the zone centre of the primitive cell are calculated in the ground state's own method and magnetic order, for a metal or an insulator. They leave out the longitudinal shift, anharmonicity and the rest of the zone, so they can't show that a crystal is stable. Against 15 or more crystals' measurements, r²SCAN's and HSE06's highest frequency was typically 2 or 3% off, more if soft. Our DFT code gives the force constants, or VASP the forces on displaced atoms, from which our own scripts take them. The scripts impose the crystal's symmetry and the acoustic sum rule, and find the modes.", "caveats": ["Our PAW files hold the 4f electrons of Tm in the core, as those of a trivalent ion, so its 4f moments and levels are left out unless a method treats that shell by name."]}, "notes": ["VASP calculated the vibrations at Γ from displacements in revTPSS, for the relaxed crystal."], "values": {"lowest_optical_vibration_at_Γ_in_cm⁻¹": 114, "highest_vibration_at_Γ_without_the_longitudinal_shift_in_cm⁻¹": 1046}, "structure": {"origin_choice": 2, "cell": {"a": 6.84, "c": 5.957}, "sites": [["Tm", "4a", 0, 0.75, 0.125], ["P", "4b", 0, 0.25, 0.375], ["O", "16h", 0, 0.0736, 0.2123]], "relaxed_in": "revTPSS", "starting_structure": "a measured one from the Crystallography Open Database"}, "notes_on_the_results": {"notes": ["Optical vibrations at Γ in cm⁻¹, each with the element that has the largest share of its kinetic energy: 114 (100% O), 129 (×2, 78% Tm), 139 (95% Tm), 182 (×2, 76% O), 197 (×2, 49% O), 235 (100% O), 264 (55% O), 295 (×2, 73% O), 307 (66% O), 313 (100% O), 337 (×2, 96% O), 402 (100% O), 471 (100% O), 495 (×2, 71% O), 544 (100% O), 555 (×2, 79% O), 612 (65% O), 635 (70% O), 963 (100% O), 973 (×2, 59% O), 976 (100% O), 1004 (×2, 60% O), 1044 (55% O), 1046 (61% O). In a polar crystal these are the transverse frequencies.", "Each element's frequency in cm⁻¹, if one of its atoms moved in every primitive cell, all in step, with the other atoms held, as a root mean square over sites and directions: Tm 151, P 720 and O 585. The root mean square of all the frequencies at Γ, with the three acoustic ones as zero, is 564 cm⁻¹."]}, "run_times": {"this_calculation": ["VASP, revTPSS forces in one displaced cell for Γ phonons, 8 runs (12 atoms, 4×4×4 k-mesh): 44 s to 2.2 min each on 16 vCPUs, summing to 11 min."]}}